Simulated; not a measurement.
{"formula": "FrNiAlF6", "space_group": "Imma", "property": "lattice thermal conductivity", "of": {"temperature_K": 600}, "method": {"name": "the phonons' Boltzmann equation with three-phonon, four-phonon and isotope scattering but none by spins, and wave-like tunnelling between branches, on forces from r²SCAN+U", "program": "The DFT code, phono3py 4.13 and FourPhonon 1.3, with our own scripts for the force constants"}, "notes": ["The crystal is taken as perfectly ordered, and any mixing of its elements on one kind of site, as in a solid solution, would usually lower the conductivity, and greatly if their masses differ widely.", "The conductivity is a mean over directions, for the perfect lattice as it is at 0 K, whether or not that survives to this temperature.", "The force constants were fitted to the forces in 78 randomly displaced supercells, with Born charges found by perturbation theory with PBEsol+U, on the crystal as relaxed in that, with a U of 6.2 eV on Ni.", "The forces are those of the antiferromagnetic state that was calculated, at 0 K. Heat that the spins carry is left out, and so is their scattering of phonons. That scattering would lower the lattice's part, above all where the spins are disordered. In our test at 300 K, MnF₂, MnO and MnTe, and NiO and Fe₂O₃ with a U, came out at 0.7 to 1.4 times their measured conductivities, but Cr₂O₃ at 3.4 times.", "The strongest bonds set the cubic forces' share, which says little of a loosely held atom.", "The carriers' medians are weighted by the heat that each mode carries, and that of the free path needn't be the product of the other two. These medians follow whichever modes still carry the heat, so more scattering can raise them.", "Branches are counted from the lowest at each wavevector.", "The phonons' mesh has 350 wavevectors, and a listed mode's share of the heat is that of all its equivalent wavevectors together. The modes nearest Γ also stand for the longer waves that the mesh misses, so their shares, and those of the lowest frequencies, depend on the mesh. The four-phonon rates are sampled at random, so the lifetime and share of a mode that is scattered mostly that way can be far off.", "Tunnelling between branches is in the conductivity, and is left out of the shares of the heat and of the medians.", "An element's sites are numbered in the order in which the structure lists them.", "The heat capacity and the diffusivity too are the vibrations' alone.", "Fr is taken as one isotope, and the defects that radioactive decay leaves in a real crystal, which lower its conductivity, are left out.", "Wavevectors q are in the reciprocal axes of the conventional cell.", "The vibrations are calculated without spin–orbit coupling, which can shift them with such heavy atoms.", "The remaining notes are on the crystal's structure and ground state.", "Nearly all the compounds of Fr from which the hull is built are copies of like elements' compounds, so a missing competing phase is likelier than usual.", "In our tests on five chlorides and bromides, the gap in r²SCAN with a U was up to 1.5 eV too narrow. We have tested no fluoride, whose gap may be several eV too narrow.", "r²SCAN+U can choose the wrong magnetic order, or give one to a crystal that really has none."], "caution": "Some of these results are doubtful; see the notes after them.", "structure": {"cell": {"a": 7.058, "b": 7.262, "c": 10.13}, "sites": [["Fr", "4e", 0, 0.25, 0.6216], ["Ni", "4a", 0, 0, 0], ["Al", "4c", 0.25, 0.25, 0.25], ["F", "4e", 0, 0.25, 0.299], ["F", "4e", 0, 0.25, 0.9218], ["F", "16j", 0.2054, 0.0744, 0.1292]], "relaxed_in": "r²SCAN+U (U = 2.4 eV on Ni)", "starting_structure": "a guess, made by putting other elements into another crystal's structure, with its cell estimated from like compounds, by learned potentials and a fit to DFT's volumes"}, "values": {"conductivity_W_per_m_K": 1.4, "conductivity_by_axis_W_per_m_K": {"a": 1.8, "b": 1.2, "c": 1.1}, "isotopically_pure_conductivity_W_per_m_K": 1.4, "conductivity_in_100_nm_grains_W_per_m_K": 1.3, "conductivity_by_axis_within_one_100_nm_grain_W_per_m_K": {"a": 1.7, "b": 1.1, "c": 1.0}, "frequency_below_which_heat_is_carried_in_100_nm_grains_cm-1": {"50%": 141, "90%": 517}, "percent_of_heat_by_the_lowest_three_branches_in_100_nm_grains": 26, "lattice_thermal_diffusivity_mm2_per_s": 0.51, "isochoric_heat_capacity_MJ_per_m3_K": 2.72, "heat_carriers": {"median_free_path_nm": 1.1, "median_speed_km_per_s": 1.9, "median_lifetime_ps": 0.67, "percent_of_heat_capacity_that_carries_half_the_heat": 7.3}, "frequency_below_which_heat_is_carried_cm-1": {"50%": 117, "90%": 501}, "percent_of_heat_by_frequency_cm-1": {"0 to 100": 44, "100 to 200": 19, "200 to 300": 11, "300 to 400": 9, "400 to 500": 6, "500 to 600": 7, "over 600": 3}, "percent_of_heat_by_branch": {"1": 12, "2": 13, "3": 7, "4": 0, "5": 0, "6": 1, "7 to 54": 66}, "modes_that_carry_the_most_heat": [{"branch": 1, "at": "q = (0, 0, 1/5)", "equivalent_wavevectors": 2, "frequency_cm-1": 16, "speed_km_per_s": 2.1, "lifetime_ps": 43, "percent_of_heat": 3.3}, {"branch": 3, "at": "q = (0, 0, 1/5)", "equivalent_wavevectors": 2, "frequency_cm-1": 29, "speed_km_per_s": 3.6, "lifetime_ps": 14, "percent_of_heat": 3.2}, {"branch": 2, "at": "q = (1/7, 0, 0)", "equivalent_wavevectors": 2, "frequency_cm-1": 18, "speed_km_per_s": 2.4, "lifetime_ps": 24, "percent_of_heat": 2.4}, {"branch": 2, "at": "q = (1/7, 0, 1/5)", "equivalent_wavevectors": 4, "frequency_cm-1": 23, "speed_km_per_s": 1.9, "lifetime_ps": 18, "percent_of_heat": 2.2}, {"branch": 2, "at": "q = (0, 0, 1/5)", "equivalent_wavevectors": 2, "frequency_cm-1": 18, "speed_km_per_s": 2.3, "lifetime_ps": 23, "percent_of_heat": 2.0}, {"branch": 1, "at": "q = (1/7, 0, 1/5)", "equivalent_wavevectors": 4, "frequency_cm-1": 23, "speed_km_per_s": 2.0, "lifetime_ps": 15, "percent_of_heat": 1.9}, {"branch": 1, "at": "q = (1/7, 0, 0)", "equivalent_wavevectors": 2, "frequency_cm-1": 18, "speed_km_per_s": 2.5, "lifetime_ps": 16, "percent_of_heat": 1.7}, {"branch": 1, "at": "q = (0, 1/5, 0)", "equivalent_wavevectors": 2, "frequency_cm-1": 22, "speed_km_per_s": 1.9, "lifetime_ps": 17, "percent_of_heat": 1.6}], "heat_capacity_weighted_anharmonic_linewidth_percent_of_frequency": 5.9, "cubic_forces_at_classical_thermal_displacements_percent_of_harmonic": 27, "four_phonon_percent_of_heat_carrying_phonons_scattering": 23, "tunnelling_percent_of_conductivity": 39}, "ground_state": {"method": "r²SCAN+U", "program": "dft", "energy_above_hull_meV_per_atom": 0, "magnetic_order": "antiferromagnetic"}, "notes_on_the_results": {"notes": ["The conductivity would be 23% higher without four-phonon scattering, and 1% lower in the relaxation-time approximation.", "Our own correction for the longest sound waves, which phono3py's mesh samples poorly, gives 6% of the conductivity.", "The grains' walls are taken to scatter every phonon. The conductivity in grains includes 0.53 W/(m K) of tunnelling, which was calculated again with the walls' scattering added to the modes' widths. The values by axis within one grain include tunnelling.", "Tunnelling isn't calculated again for the mean values without four-phonon scattering and with one isotope of each element, but is held at 0.53 W/(m K).", "By the fitted force constants, the lowest optical mode at Γ is 47 cm⁻¹, moving the atoms mostly along a, with 100% of its kinetic energy on Fr; and the lowest mode of the waves that double the cell, at the zone-boundary point q = (0, 0, 1), is 25 cm⁻¹, with 48% of its kinetic energy on Fr, 39% on F (31% on F3) and 14% on Ni. Under 40 cm⁻¹ the fit can be off by tens of cm⁻¹, and can hide a weak instability. A mode can be low because its atoms are heavy, so these shares needn't show which atom is held most loosely.", "At 600 K its phonons are strongly damped. Heat then also shifts their frequencies, which is left out, and can change the value by a third or more.", "A separate calculation of its harmonic spectrum, by frozen waves, found no imaginary mode at its own wavevectors."], "on_the_method": {"known_error": "In our test of r²SCAN near 300 K on 7 crystals with such strongly damped phonons, it was typically a factor of 1.4 from the measured value, and mostly too low. None of those was a metal or a magnet, or held hydrogen."}}, "run_times": {"this_property": ["Drawing of randomly displaced supercells: 2 s on 4 vCPUs (AMD EPYC).", "r²SCAN+U single point, 82 runs (spin-polarised): from 45 s (54 atoms, 4 k-points) to 8.0 min (90 atoms, 9 k-points) on 16 vCPUs, summing to 3.0 h.", "PBEsol+U single point (18 atoms, 48 k-points, spin-polarised): 27 s on 4 vCPUs (Intel Xeon).", "PBEsol+U single point (18 atoms, 144 k-points, spin-polarised): 17 s on 16 vCPUs (AMD EPYC).", "PBEsol+U relaxation (18 atoms, 48 k-points, spin-polarised, 5 steps): 51 s on 16 vCPUs (Intel Xeon).", "PBEsol+U single point with band energies, 2 runs (18 atoms, 144 k-points, spin-polarised): 19 s (bands at 33 k-points) and 23 s (bands at 78 k-points) on 16 vCPUs (AMD EPYC).", "PBEsol+U DFPT permittivity and Born charges with their ground state (18 atoms, 48 k-points, spin-polarised): 3.5 min on 16 vCPUs (Intel Xeon).", "phono3py and FourPhonon, phonon Boltzmann transport with three-phonon scattering and randomly sampled four-phonon processes, after a fit of force constants to given forces (18 atoms, 350 three-phonon q-points): 3.1 min on 16 vCPUs (AMD EPYC).", "Together these used 50 vCPU-hours."]}}